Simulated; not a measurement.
{"formula": "HgP2", "space_group": "P6_3/mmc", "property": "phonon spectrum", "method": {"name": "harmonic phonons by finite displacements in r²SCAN+rVV10", "program": "The DFT code for the forces and phonopy 4.13 for the interpolation, with our own scripts for the force constants and sums", "known_error": "In our tests of r²SCAN on insulators without moments, the highest optical frequency at Γ, without any longitudinal shift, was typically 1.3% from the measured one (91 crystals) and the entropy at 298 K 1.2% (62), with nine in ten within about 6 and 4%, but one soft polar mode was 30% too low."}, "notes": ["The force constants are from frozen waves at 4 distinct wavevectors, on a superlattice that is at least 6 Å across.", "The LO–TO splitting is from Born charges and ε∞ found by perturbation theory with r²SCAN.", "The sums over the modes are given whether or not the crystal survives to each temperature, and leave out anharmonicity and thermal expansion.", "An instability between the calculated wavevectors could be missed, as could a weak one to a uniform strain.", "The Debye temperature is that of a Debye spectrum with the same mean frequency, and can lie far from the usual one, which rests on the sound waves.", "The dispersion's lines are in the reciprocal axes of the conventional cell, and run from Γ up to the wave that doubles the primitive cell. A point with * is interpolated, which is least sure for the lowest branches, and can make a real mode imaginary. At ζ = 0 the longitudinal modes have their shift for that direction. On a superlattice under 10 Å across, a low mode with * can be off by half or more, as one was in our test of HfVGe. Here the interpolation may well make the lowest modes too soft.", "A negative frequency is an imaginary one.", "Wavevectors q are in the reciprocal axes of the conventional cell.", "The values leave out spin–orbit coupling."], "caution": "Some of these results are doubtful; see the notes after them.", "structure": {"cell": {"a": 3.264, "c": 14.633}, "sites": [["Hg", "2b", 0, 0, 0.25], ["P", "4f", "1/3", "2/3", 0.042]], "relaxed_in": "r²SCAN+rVV10", "starting_structure": "a calculated one from the Alexandria database"}, "values": {"has_imaginary_modes": null, "highest_frequency_cm-1": 538, "optical_frequencies_at_gamma_cm-1": [15, 15, 25, 25, 29, 29, 29, 57, 68, 434, 434, 434, 434, 538, 538], "frequencies_at_zone_boundary_cm-1": {"A": [10, 10, 10, 10, 21, 21, 27, 27, 27, 27, 65, 65, 434, 434, 434, 434, 538, 538], "M": [22, 23, 28, 29, 63, 63, 143, 145, 146, 157, 195, 213, 397, 398, 402, 404, 466, 467], "L": [23, 23, 29, 29, 63, 63, 144, 144, 152, 152, 204, 204, 398, 398, 403, 403, 467, 467]}, "dispersion_cm-1": {"(ζ, 0, 0)": {"ζ = 0": [0, 0, 0, 15, 15, 25, 25, 29, 29, 30, 57, 68, 434, 434, 434, 434, 538, 538], "ζ = 1/8*": [-11, 15, 16, 27, 28, 28, 44, 55, 56, 59, 98, 101, 430, 430, 437, 437, 523, 524], "ζ = 1/4*": [19, 19, 20, 29, 34, 42, 46, 65, 97, 99, 173, 180, 418, 418, 435, 436, 490, 491], "ζ = 3/8*": [21, 22, 27, 29, 58, 59, 96, 114, 130, 132, 208, 220, 404, 405, 414, 415, 471, 471], "ζ = 1/2": [22, 23, 28, 29, 63, 63, 143, 145, 146, 157, 195, 213, 397, 398, 402, 404, 466, 467]}, "(ζ, ζ, 0)": {"ζ = 0": [0, 0, 0, 15, 15, 25, 25, 29, 29, 30, 57, 68, 434, 434, 434, 434, 538, 538], "ζ = 1/6*": [24, 25, 29, 29, 39, 46, 49, 71, 129, 131, 177, 186, 412, 413, 437, 438, 476, 477], "ζ = 1/4*": [29, 30, 37, 37, 56, 56, 95, 115, 175, 189, 201, 205, 404, 405, 424, 425, 441, 441], "ζ = 1/3*": [30, 31, 50, 50, 50, 50, 133, 133, 152, 152, 239, 244, 406, 408, 420, 420, 420, 420], "ζ = 1/2": [22, 23, 28, 29, 63, 63, 143, 145, 146, 157, 195, 213, 397, 398, 402, 404, 466, 467]}, "(0, 0, ζ)": {"ζ = 0": [0, 0, 0, 15, 15, 25, 25, 29, 29, 29, 59, 68, 434, 434, 434, 434, 538, 538], "ζ = 1/8*": [3, 3, 6, 15, 15, 25, 25, 29, 29, 29, 60, 68, 434, 434, 434, 434, 538, 538], "ζ = 1/4*": [5, 5, 12, 13, 13, 26, 26, 27, 29, 29, 61, 68, 434, 434, 434, 434, 538, 538], "ζ = 3/8*": [8, 8, 12, 12, 17, 25, 26, 26, 28, 28, 63, 67, 434, 434, 434, 434, 538, 538], "ζ = 1/2": [10, 10, 10, 10, 21, 21, 27, 27, 27, 27, 65, 65, 434, 434, 434, 434, 538, 538]}}, "density_of_states": {"bin_width_cm-1": 40, "percent_of_modes": [24, 15, 6, 9, 6, 6, 0, 0, 0, 1, 23, 7, 3, 1]}, "mean_frequency_cm-1": 202, "mean_frequency_by_element_cm-1": {"Hg": 36, "P": 285}, "debye_temperature_of_the_mean_frequency_K": 388, "widest_gap_cm-1": 153, "branch_groups": [{"branches": 12, "range_cm-1": [0, 244], "kinetic_energy_percent": {"Hg": 50, "P": 50}}, {"branches": 6, "range_cm-1": [397, 538], "kinetic_energy_percent": {"P": 100}}], "zero_point_energy_meV_per_atom": 37.6, "vibrational_free_energy_meV_per_atom": {"50 K": 35, "100 K": 27, "200 K": 0, "298 K": -37, "600 K": -191, "1000 K": -454}, "vibrational_entropy_J_per_K_mol_atoms": {"50 K": 11.2, "100 K": 19.9, "200 K": 31.9, "298 K": 40.3, "600 K": 56.6, "1000 K": 69.0}, "isochoric_heat_capacity_J_per_K_mol_atoms": {"50 K": 10.7, "100 K": 14.8, "200 K": 19.8, "298 K": 22.1, "600 K": 24.1, "1000 K": 24.6}, "isochoric_specific_heat_at_298_K_J_per_g_K": 0.253, "mean_on_site_force_constant_N_per_m": {"Hg": 18, "P": 193}, "rms_displacement_along_one_axis_at_298_K_Å": null, "rms_displacement_along_one_axis_at_0_K_Å": null, "rms_displacement_by_axis_at_298_K_Å": null}, "ground_state": {"method": "r²SCAN+rVV10", "program": "dft", "energy_above_hull_meV_per_atom": 38, "magnetic_order": "none"}, "notes_on_the_results": {"notes": ["No mode is imaginary at the wavevectors that were calculated. Between them the interpolation dips to 14i cm⁻¹ in a few modes, which is probably its own error. Calculated directly at q = (1/6, 0, 0), where it gave 14i, the lowest mode is 15 cm⁻¹.", "The optical frequencies at Γ are without the shift of the longitudinal modes, which takes none above the highest.", "The zone's boundary is listed only where a wave doubles the cell. The softest mode there has 82% of its kinetic energy on Hg and 18% on P, and moves the atoms mostly perpendicular to c. Hg moves furthest.", "The displacements are unsettled and may be far off, and the sums at 50 to 200 K are less sure than the rest, since they rest on the longest waves, which the interpolation makes too soft.", "A mode at Γ or on the zone's boundary is too soft, beside the calculation's noise, to be sure of its frequency or that it's real.", "The remaining notes are on the crystal's structure and ground state.", "Another structure of this formula, one built by analogy with a form of CdP₂, in space group Pna2_1, lies 34 meV per atom below the crystal.", "In r²SCAN+rVV10, a gap as narrow as this crystal's is often half the real one, or less."]}, "run_times": {"this_property": ["r²SCAN+rVV10 single point (6 atoms, 768 k-points): 8 s on 4 vCPUs (AMD EPYC).", "r²SCAN+rVV10 single point, 16 runs: from 10 s (6 atoms, 768 k-points) to 76 s (36 atoms, 84 k-points) on 16 vCPUs (AMD EPYC), summing to 8.9 min.", "r²SCAN DFPT permittivity and Born charges with their ground state (6 atoms, 432 k-points, further k-points of its own for the field's response): 67 s on 16 vCPUs (AMD EPYC).", "phonopy, phonon spectrum and thermal properties from given force constants (6 atoms): 2 s on 4 vCPUs (Intel Xeon).", "phonopy, phonon density of states from given force constants (6 atoms): 1 s on 4 vCPUs (Intel Xeon).", "phonopy, phonon dispersion from given force constants (6 atoms): 2 s on 4 vCPUs (AMD EPYC).", "Together these used 2.7 vCPU-hours."]}}